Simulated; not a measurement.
{"formula": "Ca8Ag2Ga", "space_group": "Cm", "property": "relaxed structure and formation energy", "method": {"name": "r²SCAN", "program": "dft", "known_error": "On alloys and other crystals with few anions or none in our tests, it missed measured formation enthalpies by 0.05 eV per atom and volumes by 1.5% on average. Its competing phases and elements may have used any of our builds. Put on one zero, their energies agreed within 0.13 meV per atom in nine of ten, but about one magnetic run in fifty ended in another state."}, "notes": ["A learned potential took the relaxation's first steps, and DFT finished it. No distortion of lower symmetry was looked for, except any that an order of spins or orbitals brings, so the crystal may be unstable against one.", "The hull is built from a list of measured and predicted phases of these elements, in the same method. Most of those were relaxed by a learned potential and then loosely by DFT, which in a few left the potential's cell as it was.", "In our tests the cohesive energies of 22 transition metals missed by 0.4 eV per atom on average, and a compound carries its elements' errors in proportion.", "The states at the Fermi level are averaged over about 0.1 eV.", "A label such as Ca1 counts that element's sites, in the structure's order.", "The formation energy is relative to fcc Ca, fcc Ag and α-Ga.", "Our list of phases has no other structure of this formula, so none was compared."], "caution": "Some of these results are doubtful; see the notes after them.", "values": {"formation_energy_eV_per_atom": -0.161, "energy_above_hull_meV_per_atom": 84, "cohesive_energy_eV_per_atom": 2.46, "band_gap_eV": 0.0, "states_at_fermi_level_per_eV_per_atom": 0.59, "unenhanced_sommerfeld_coefficient_mJ_per_K2_per_mol_of_atoms": 1.38, "density_g_per_cm3": 2.68, "volume_Å3_per_atom": 34.1, "magnetic_order": "ferromagnetic", "kind_of_order_is_decided_in_this_method": true, "net_moment_μB_per_formula_unit": 0.04, "dimensions_of_bonding": 3, "is_polar": true, "nearest_neighbours_Å": {"Ca–Ag": 3.03, "Ca–Ga": 3.14}, "neighbours": {"Ca1 and Ca4": "1 Ga at 3.19 to 3.27 Å, 2 Ag at 3.03 to 3.30 Å and 8 Ca at 3.51 to 4.15 Å", "Ca2": "2 Ag at 3.20 Å, 1 Ga at 3.29 Å and 10 Ca at 3.85 to 4.18 Å", "Ca3": "1 Ga at 3.14 Å, 2 Ag at 3.41 and 3.54 Å and 6 Ca at 3.70 to 3.91 Å", "Ca5": "2 Ag at 3.06 and 3.12 Å, 1 Ga at 3.14 Å and 9 Ca at 3.56 to 4.15 Å", "Ag": "8 Ca at 3.03 to 3.54 Å", "Ga": "8 Ca at 3.14 to 3.29 Å"}, "lowest_mixture_of_other_formulas": [{"formula": "Ca3Ag", "space_group": "Pnma", "share_of_atoms": 0.579, "formation_energy_eV_per_atom": -0.178, "structure_is_by_analogy": true}, {"formula": "Ca28Ga11", "space_group": "Imm2", "share_of_atoms": 0.322, "formation_energy_eV_per_atom": -0.362, "structure_is_from": "the Materials Project"}, {"formula": "Ca5Ag3", "space_group": "I4/mcm", "share_of_atoms": 0.099, "formation_energy_eV_per_atom": -0.257, "structure_is_from": "the Materials Project"}], "energy_above_that_mixture_meV_per_atom": 84}, "structure": {"cell": {"a": 9.1, "b": 13.656, "c": 6.38, "beta": 108.9}, "sites": [["Ca", "2a", 0, 0, 0], ["Ca", "2a", 0.2874, 0, 0.6341], ["Ca", "4b", 0.1359, 0.2869, 0.8095], ["Ca", "4b", 0.3501, 0.3716, 0.4002], ["Ca", "4b", 0.4357, 0.1304, 0.1988], ["Ag", "4b", 0.1518, 0.1866, 0.3285], ["Ga", "2a", 0.6403, 0, 0.9958]], "relaxed_in": "r²SCAN", "before_relaxation": {"source": "a calculated one from the Alexandria database", "space_group": "Cm", "cell": {"a": 9.251, "b": 13.841, "c": 6.078, "beta": 107.72}, "sites": [["Ca", "2a", 0, 0, 0], ["Ca", "2a", 0.2765, 0, 0.6357], ["Ca", "4b", 0.1349, 0.2786, 0.815], ["Ca", "4b", 0.3411, 0.3725, 0.4013], ["Ca", "4b", 0.4362, 0.1279, 0.2107], ["Ag", "4b", 0.1426, 0.1864, 0.3209], ["Ga", "2a", 0.6363, 0, 0.9535]]}}, "notes_on_the_results": {"notes": ["Without a learned potential's first steps, DFT ends in a similar structure, which isn't clearly lower.", "DFT often gives a metal weak moments that the real one lacks, so this one's may not be real."]}, "run_times": {"relaxation_and_ground_state": ["The learned potential PET-MAD, first guess at the structure, which DFT may not use (11 atoms): 8 s on 4 vCPUs (AMD EPYC).", "r²SCAN single point, 4 runs (11 atoms): from 23 s (96 k-points, light settings) to 3.1 min (24 k-points, spin-polarised) on 4 vCPUs (Intel Xeon), summing to 5.9 min.", "r²SCAN single point, 24 runs (11 atoms): from 17 s (288 k-points) to 3.3 min (96 k-points, spin-polarised, light settings) on 16 vCPUs, summing to 25 min.", "r²SCAN relaxation, 3 runs (11 atoms): from 31 s (45 k-points, spin-polarised, 3 steps) to 3.2 min (96 k-points, spin-polarised, 5 steps) on 16 vCPUs, summing to 4.9 min.", "r²SCAN single point with band energies (11 atoms, 252 k-points, bands at 188 k-points, spin-polarised): 87 s on 16 vCPUs (AMD EPYC).", "Together these used 8.8 vCPU-hours."]}}